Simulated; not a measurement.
{"reaction": "BF3 + H2O → BF2(OH) + HF", "what": "Exchange of F in boron trifluoride with H2O, in the gas", "ligands": {"OH": "hydroxo"}, "about": "Each species is calculated as one uncharged molecule in vacuum, in its lowest form found, whatever its form in a real solid, liquid or vapour. Molecules are chosen to fill series, and some have never been made.", "series": ["Exchange of F in MF3 with H2O, in the gas", "Exchange of X in BX3 with H2O, in the gas", "Exchange of F in BF3 with a co-reactant, in the gas"], "method": {"program": "The DFT code, in Gaussian basis sets, with all electrons and scalar relativity (X2C).", "structures": "Shapes, conformers and spins were searched with the learned potential OrbMol-v2. The lowest few of each spin were then relaxed in PBE0-D3(BJ), which also gave the harmonic vibrations. That used x2c-TZVPPall on C and H, and the energies' basis on other atoms.", "energies": "Single points on those structures, each with a search for lower electronic states, in x2c-TZVPPall (quadruple zeta from K on) with added diffuse functions, and with no counterpoise correction. Open shells are unrestricted, and so is a singlet where that lowers it. Each species has the spin that is lowest in ωB97M-V, which is the main method. ωB97M(2) is a double hybrid.", "CCSD(T)": "On restricted Hartree–Fock orbitals, in x2c-TZVPPall, plus MP2's change on going to x2c-QZVPPall with added diffuse functions. Hf to Hg instead have cc-pwCVTZ-PP and cc-pwCVQZ-PP, with core potentials. The valence is correlated, with any shells just under it, and the rest is frozen. It isn't extrapolated to a complete basis.", "thermal_terms": "An ideal gas at 1 bar, of rigid rotors with PBE0-D3(BJ)'s unscaled harmonic vibrations. The entropy of modes under about 100 cm⁻¹ is damped by Grimme's formula. Only one conformer counts, so entropies and free energies of floppy molecules are rough. All the methods share these terms, and the spin–orbit shift.", "charges_and_bond_orders": "Intrinsic charges and spin populations come from the DFT code's own form of intrinsic atomic orbitals, and bond orders are Wiberg–Mayer indices in similar orbitals.", "spin_orbit_coupling": "Only degenerate radicals' first-order lowering is counted, from their PBE0 orbitals, or for a free atom from the DFT code's built-in PBE atom."}, "check_against_measurements": "On 30 measured exchange enthalpies (nearly all the mean, per ligand, of replacing all of a centre's halides, methyls or hydrides with HF or water), ωB97M-V is off by a mean of 5 kJ/mol (11%), and passes the marks that were set beforehand. Its changes between like molecules are 19% off, and 58 of the 58 clear ones have the right sign. The other methods' mean errors are PBE0-D3(BJ) 15% on 32, r²SCAN-D4 10% on 32, ωB97M(2) 9.7%, CCSD(T) 7.6%. Cases that the two ωB97M functionals were probably fitted to don't count for those.", "check_of_the_search": "Of 139 random reactions that were searched again, with 2.5 times the effort and other random starts, 0 of 263 species and 2 of 32 saddles came out over 4 kJ/mol lower. The largest fall in a barrier was 41 kJ/mol (13%). The reaction enthalpies moved by a mean of 0.1 kJ/mol (0.04%). That leaves out 1 whose repeat hadn't ended.", "products_less_reactants": {"enthalpy_at_298_K_kJ_per_mol": {"ωB97M-V": 9.2, "PBE0-D3(BJ)": 7.7, "r²SCAN-D4": 10.8, "ωB97M(2)": 9.1, "CCSD(T)": 10.0}, "agreement": "The 5 values agree on its sign. They span 3 kJ/mol, or 33% of ωB97M-V's.", "its_parts_kJ_per_mol": {"ωB97M-V electronic energy": 9.3, "spin–orbit shift": 0.0, "PBE0-D3(BJ) zero-point energy": 0.5, "heating to 298 K": -0.6}, "PBE0-D3(BJ)_entropy_at_298_K_J_per_mol_K": 3, "ωB97M-V_Gibbs_energy_at_1_bar_kJ_per_mol": {"298 K": 8, "500 K": 8, "700 K": 6}, "D3(BJ)_dispersion's_part_of_PBE0's_value_kJ_per_mol": -0.7}, "barrier": {"path": "One step, in the reactant's spin, in which one molecule of the co-reactant binds to the centre, and passes a hydrogen to the leaving ligand's donor atom. No other mechanism was searched, and one may be faster. Any complex of the two reactants isn't calculated here. Where a Lewis acid meets a base such as NH3 or H2O, the barrier from their complex can be higher by 100 kJ/mol or more.", "search": "It's the lowest found in 16 tries with the learned potential OrbMol-v2, refined in PBE0-D3(BJ). It was followed downhill to both sides in PBE0-D3(BJ) too.", "check_against_measurements": "This kind of step is unchecked, as the check had no such case. A check on 9 measured activation energies (of β-hydride elimination from alkyls of B, Al and Ga, and of the decay of SiH4, Si2H6 and GeH4) missed its marks, as only 5 gave a saddle in PBE0. With ωB97M-V added for such saddles, 9 of the same cases give one, and ωB97M-V is off by a mean of 10 kJ/mol (6.3%), and most on Si2H6, whose saddle lies under its products. Its changes between like molecules are 83% off, and too few are clear for a verdict.", "from_the_separate_reactants_to_the_saddle_without_tunnelling": {"enthalpy_at_298_K_kJ_per_mol": {"ωB97M-V": 61.5, "PBE0-D3(BJ)": 57.0, "r²SCAN-D4": 51.5, "ωB97M(2)": 67.4, "CCSD(T)": 71.0}, "agreement": "The 5 values agree on its sign. They span 20 kJ/mol, or 32% of ωB97M-V's.", "its_parts_kJ_per_mol": {"ωB97M-V electronic energy": 66.7, "spin–orbit shift": 0.0, "PBE0-D3(BJ) zero-point energy": 1.4, "heating to 298 K": -6.6}, "PBE0-D3(BJ)_entropy_at_298_K_J_per_mol_K": -142, "ωB97M-V_Gibbs_energy_at_1_bar_kJ_per_mol": {"298 K": 104, "500 K": 132, "700 K": 161}, "D3(BJ)_dispersion's_part_of_PBE0's_value_kJ_per_mol": -3.5}, "saddle_in_PBE0-D3(BJ)": {"imaginary_wavenumber_cm⁻¹": 997, "breaking": [{"bond": "O–H", "length_Å": 1.269, "order": 0.35}, {"bond": "B–F", "length_Å": 1.653, "order": 0.44}], "forming": [{"bond": "F–H", "length_Å": 1.118, "order": 0.4}, {"bond": "B–O", "length_Å": 1.493, "order": 0.75}], "moving_hydrogen's_intrinsic_charge_e": 0.47, "centre's_intrinsic_charge_e": 0.94, "atoms_Å": "B 0.000 0.000 0.000; F -0.535 -1.147 -0.393; F -1.090 1.198 -0.333; F 0.395 0.131 1.268; O 0.879 0.666 -1.007; H -0.169 1.379 -0.940; H 1.655 1.069 -0.608"}}, "rates": {"method": "Transition-state theory for this one path, with no tunnelling or recrossing, for a free precursor molecule in 100 Pa of the co-reactant. It's capped where the step or its reverse would outrun the collisions of hard spheres 5 Å across. Where the two bind by over about 90 kJ/mol, most of the precursor can be held as their complex, and reacts more slowly than this. It's the forward rate alone, in the high-pressure limit, so a small molecule at a reactor's pressure can be far slower, and a surface far faster. The rates aren't checked against measurements, and an error of 10 kJ/mol changes one 8-fold at 300 °C. The methods share their entropies, whose error can be tenfold too, and isn't in the spread.", "200 °C": {"log10_of_the_rate_per_s": {"ωB97M-V": -4.2, "PBE0-D3(BJ)": -3.7, "r²SCAN-D4": -3.1, "ωB97M(2)": -4.9, "CCSD(T)": -5.3}, "spread_across_methods_in_powers_of_ten": 2.2, "in_ωB97M-V": {"set_by": "the saddle", "ΔH_kJ_per_mol": 61, "log10_of_the_prefactor_of_exp(−ΔH/RT)_per_s": 2.5}}, "300 °C": {"log10_of_the_rate_per_s": {"ωB97M-V": -2.9, "PBE0-D3(BJ)": -2.5, "r²SCAN-D4": -2.0, "ωB97M(2)": -3.5, "CCSD(T)": -3.8}, "spread_across_methods_in_powers_of_ten": 1.8, "in_ωB97M-V": {"set_by": "the saddle", "ΔH_kJ_per_mol": 61, "log10_of_the_prefactor_of_exp(−ΔH/RT)_per_s": 2.6}}, "400 °C": {"log10_of_the_rate_per_s": {"ωB97M-V": -2.0, "PBE0-D3(BJ)": -1.7, "r²SCAN-D4": -1.3, "ωB97M(2)": -2.5, "CCSD(T)": -2.8}, "spread_across_methods_in_powers_of_ten": 1.5, "in_ωB97M-V": {"set_by": "the saddle", "ΔH_kJ_per_mol": 62, "log10_of_the_prefactor_of_exp(−ΔH/RT)_per_s": 2.8}}}, "species": [{"species": "BF3", "name": "boron trifluoride", "formula": "BF3", "spin": "singlet", "starts_relaxed": {"by the learned potential": 16, "by DFT, until clearly higher": 3}, "in_PBE0-D3(BJ)": {"bonds_to_the_centre": [{"ligand": "F", "count": 3, "distances_Å": {"B–F": 1.311}, "bond_order": 0.97, "relaxed_force_constant_N_per_m": 722, "ligand's_intrinsic_charge_e": -0.36}], "angles_degrees": {"F–B–F": [120]}, "centre's_charge_e": {"intrinsic": 1.07, "Bader": 2.48}, "dipole_moment_D": 0.0, "highest_filled_level_eV": -12.24, "orbital_gap_eV": 11.96, "zero_point_energy_kJ_per_mol": 32.9, "entropy_at_298_K_J_per_mol_K": 255, "strongest_harmonic_infrared_bands_[cm⁻¹,km/mol]": [[474, 25], [690, 97], [1481, 890]], "atoms_Å": "B 0.000 0.000 0.000; F -0.401 -1.175 -0.421; F -0.479 1.091 -0.547; F 0.880 0.084 0.968"}}, {"species": "H2O", "name": "water", "formula": "H2O", "smiles": "O", "spin": "singlet"}, {"species": "BF2(OH)", "name": "difluoro(hydroxy)borane", "formula": "HBF2O", "spin": "singlet", "starts_relaxed": {"by the learned potential": 24, "by DFT, until clearly higher": 3}, "in_PBE0-D3(BJ)": {"bonds_to_the_centre": [{"ligand": "F", "count": 1, "distances_Å": {"B–F": 1.317}, "bond_order": 0.95, "relaxed_force_constant_N_per_m": 699, "ligand's_intrinsic_charge_e": -0.36}, {"ligand": "F", "count": 1, "distances_Å": {"B–F": 1.327}, "bond_order": 0.94, "relaxed_force_constant_N_per_m": 656, "ligand's_intrinsic_charge_e": -0.38}, {"ligand": "OH", "count": 1, "distances_Å": {"B–O": 1.346}, "bond_order": 1.15, "relaxed_force_constant_N_per_m": 690, "ligand's_intrinsic_charge_e": -0.21}], "angles_degrees": {"F–B–F": [118], "F–B–O": [119, 122]}, "centre's_charge_e": {"intrinsic": 0.95, "Bader": 2.45}, "dipole_moment_D": 1.95, "highest_filled_level_eV": -10.78, "orbital_gap_eV": 10.3, "zero_point_energy_kJ_per_mol": 65.3, "entropy_at_298_K_J_per_mol_K": 272, "strongest_harmonic_infrared_bands_[cm⁻¹,km/mol]": [[686, 97], [1008, 115], [1445, 451], [1503, 427], [3919, 100]], "atoms_Å": "B 0.000 0.000 0.000; F -0.353 1.266 -0.081; F 0.955 -0.440 -0.810; O -0.612 -0.801 0.892; H -0.290 -1.703 0.879"}}, {"species": "HF", "name": "hydrogen fluoride", "formula": "HF", "smiles": "F", "spin": "singlet"}], "run_times": ["search over shapes, conformers and spins, with the learned potential OrbMol-v2, 4 runs (2 to 5 atoms): 10 to 17 s each on 4 vCPUs (AMD EPYC).", "PBE0-D3(BJ) relaxations and vibrations, in the DFT code, 4 runs (2 to 5 atoms): 4 to 31 s each on 4 vCPUs (AMD EPYC).", "single points in four functionals, with PBE0's charges and bond orders, in the DFT code, 5 runs (2 to 7 atoms): 9 to 22 s each on 4 vCPUs (AMD EPYC).", "CCSD(T) in a triple-zeta basis, and MP2 in a quadruple-zeta one, in the DFT code, 4 runs (2 to 5 atoms): 3 to 10 s each on 4 vCPUs (AMD EPYC).", "search for the saddle point, with the learned potential OrbMol-v2 (7 atoms): 54 s on 4 vCPUs (AMD EPYC).", "PBE0-D3(BJ) saddle search and vibrations, in the DFT code (7 atoms): 57 s on 4 vCPUs (AMD EPYC).", "CCSD(T) in a triple-zeta basis, and MP2 in a quadruple-zeta one, in the DFT code (7 atoms): 14 s on 8 vCPUs (AMD EPYC)."]}